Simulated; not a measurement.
{"formula": "YTeAt", "space_group": "Pmmn", "property": "relaxed structure and formation energy", "method": {"name": "r²SCAN+rVV10", "program": "our DFT code", "known_error": "On layered crystals in our tests, it missed measured formation enthalpies by 0.08 eV per atom and volumes by 1.9% on average."}, "notes": ["The values with spin–orbit coupling rest on a further run, with no atom moved. All the others leave it out. In our tests on six compounds, our DFT code and VASP differed by 0.01 eV per atom on average in the coupling's effect on the formation energy.", "The hull is built from a list of measured and predicted phases of these elements, in the same method. Most of those were relaxed by a learned potential and then loosely by DFT, which in a few left the potential's cell as it was.", "Our list of phases has no other structure of this formula, so none was compared.", "Nearly all the compounds of At from which the hull is built are copies of like elements' compounds, so a missing competing phase is likelier than usual.", "Spin–orbit coupling, left out unless a result names it, is strong in At. In our r²SCAN tests it raised four astatides' formation energies by 0.2 eV per At atom, lowered KAtF₄'s by as much, and narrowed the astatides' gaps by up to 0.9 eV.", "Astatine has no stable isotope, so this crystal is radioactive.", "The gap in r²SCAN+rVV10 is typically 20 to 30% too narrow, by our tests.", "With spin–orbit coupling a gap in r²SCAN+rVV10 is usually too narrow, so it needn't be nearer the real one than the gap without."], "structure": {"origin_choice": 2, "cell": {"a": 4.364, "b": 6.107, "c": 8.859}, "sites": [["Y", "2a", 0.25, 0.25, 0.1295], ["Te", "2b", 0.25, 0.75, 0.115], ["At", "2b", 0.25, 0.75, 0.6179]], "relaxed_in": "r²SCAN+rVV10", "before_relaxation": {"source": "a guess, made by putting other elements into another crystal's structure, with its cell estimated from like compounds, by learned potentials and a fit to DFT's volumes", "space_group": "Pmmn", "origin_choice": 2, "cell": {"a": 4.366, "b": 6.09, "c": 9.508}, "sites": [["Y", "2a", 0.25, 0.25, 0.123], ["Te", "2b", 0.25, 0.75, 0.106], ["At", "2b", 0.25, 0.75, 0.6352]]}}, "values": {"formation_energy_eV_per_atom": -1.53, "energy_above_hull_meV_per_atom": 1, "band_gap_eV": 1.6, "gap_is_direct": false, "least_direct_gap_eV": 1.66, "density_g_per_cm3": 6.0, "volume_Å3_per_atom": 39.35, "magnetic_order": "none", "formation_energy_with_spin_orbit_eV_per_atom": -1.458, "band_gap_with_spin_orbit_eV": 1.07, "least_direct_gap_with_spin_orbit_eV": 1.13, "dimensions_of_bonding": 2, "is_polar": false, "nearest_neighbours_Å": {"Y–Te": 3.06, "Y–At": 3.13}, "neighbours": {"Y": "4 Te (2 at 3.06 and 2 at 3.07 Å) and 2 At at 3.13 Å [YTe₄At₂ octahedron]", "Te": "4 Y (2 at 3.06 and 2 at 3.07 Å)", "At": "2 Y at 3.13 Å (89° apart)"}, "lowest_mixture_of_other_formulas": [{"formula": "Y2Te3", "space_group": "Fddd", "share_of_atoms": 0.556, "formation_energy_eV_per_atom": -1.685, "structure_is_from": "the Materials Project"}, {"formula": "YAt3", "space_group": "R-3", "share_of_atoms": 0.444, "formation_energy_eV_per_atom": -1.338, "structure_is_by_analogy": true}], "energy_above_that_mixture_meV_per_atom": 1}, "notes_on_the_results": {"notes": ["DFT reaches this structure both by itself and after a learned potential has taken the relaxation's first steps. No distortion of lower symmetry was looked for, except any that an order of spins or orbitals brings, so the crystal may be unstable against one.", "Through its 4 Te, Y shares edges with 4 Y, and corners with 4 Y (Y–Te–Y 90 to 175°). That count leaves out At.", "The strongest bonds, judged by their lengths, form layers, and the shortest contact between those is At–At at 4.29 Å.", "The formation energy is relative to hcp Y (ferromagnetic in r²SCAN+rVV10, unlike the real metal; the moments lower that metal by about 40 meV per Y atom), trigonal Te and solid At₂ (a calculated form, as the solid has never been made).", "The relaxed crystal is itself among the listed phases, one built by analogy with a form of YTeI.", "No moments survive from a start with parallel spins.", "The band gap is indirect, from Γ to the zone-boundary point k = (0.5, 0, 0). The least direct gap lies at Γ. Here k is in the reciprocal axes of the conventional cell."]}, "run_times": {"relaxation_and_ground_state": ["The learned potential PET-MAD, first guess at the structure, which DFT may not use (6 atoms): 14 s on 4 vCPUs (AMD EPYC).", "Our DFT code, r²SCAN+rVV10 single point, 3 runs (6 atoms, 36 k-points): from 14 s to 30 s (spin-polarised) on 4 vCPUs (Intel Xeon), summing to 73 s.", "Our DFT code, r²SCAN+rVV10 relaxation, 3 runs (6 atoms): from 67 s (24 k-points, 8 steps) to 2.5 min (36 k-points, 18 steps) on 4 vCPUs (Intel Xeon), summing to 4.9 min.", "Our DFT code, r²SCAN+rVV10 relaxation (6 atoms, 168 k-points, 4 steps): 22 s on 16 vCPUs (Intel Xeon).", "Our DFT code, r²SCAN+rVV10 single point with band energies, 3 runs (6 atoms, 36 k-points): from 14 s (bands at 7 k-points) to 29 s (bands at 79 k-points) on 4 vCPUs (Intel Xeon), summing to 58 s.", "Our DFT code, r²SCAN+rVV10+SOC single point with band energies, 2 runs (6 atoms, 36 k-points): 43 s (bands at 14 k-points) and 2.2 min (with a search for the band edges over many further k-points) on 16 vCPUs (Intel Xeon).", "Together these used 81 vCPU-minutes."]}}